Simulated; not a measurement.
{"formula": "Sc4Pd2PtZn", "space_group": "R-3m", "property": "relaxed structure and formation energy", "method": {"name": "r²SCAN", "program": "dft", "known_error": "On alloys and other crystals with few anions or none in our tests, it missed measured formation enthalpies by 0.05 eV per atom and volumes by 1.5% on average. Its competing phases and elements may have used any of our builds. Put on one zero, their energies agreed within 0.13 meV per atom in nine of ten, but about one magnetic run in fifty ended in another state."}, "notes": ["A learned potential took the relaxation's first steps, and DFT finished it. No distortion of lower symmetry was looked for, except any that an order of spins or orbitals brings, so the crystal may be unstable against one.", "The values with spin–orbit coupling rest on a further run, with no atom moved. All the others leave it out.", "The hull is built from a list of measured and predicted phases of these elements, in the same method. Most of those were relaxed by a learned potential and then loosely by DFT, which in a few left the potential's cell as it was.", "In our tests the cohesive energies of 22 transition metals missed by 0.4 eV per atom on average, and a compound carries its elements' errors in proportion.", "The states at the Fermi level are averaged over about 0.1 eV.", "A label such as Sc1 counts that element's sites, in the structure's order.", "The formation energy is relative to hcp Sc (ferromagnetic in r²SCAN, unlike the real metal; the moments lower that metal by about 40 meV per Sc atom), fcc Pd (ferromagnetic in r²SCAN, unlike the real metal; the moments lower that metal by about 10 meV per Pd atom), fcc Pt and hcp Zn.", "Our list of phases has no other structure of this formula, so none was compared."], "values": {"formation_energy_eV_per_atom": -0.896, "energy_above_hull_meV_per_atom": 6, "cohesive_energy_eV_per_atom": 4.83, "band_gap_eV": 0.0, "states_at_fermi_level_per_eV_per_atom": 0.69, "unenhanced_sommerfeld_coefficient_mJ_per_K2_per_mol_of_atoms": 1.62, "density_g_per_cm3": 7.54, "volume_Å3_per_atom": 17.98, "magnetic_order": "none", "formation_energy_with_spin_orbit_eV_per_atom": -0.891, "band_gap_with_spin_orbit_eV": 0.0, "states_at_fermi_level_with_spin_orbit_per_eV_per_atom": 0.69, "dimensions_of_bonding": 3, "is_polar": false, "nearest_neighbours_Å": {"Sc–Pd": 2.81, "Sc–Pt": 2.81, "Sc–Zn": 2.87}, "neighbours": {"Sc1": "4 Pd (3 at 2.81 and 1 at 2.83 Å), 1 Pt at 2.81 Å, 3 Zn at 2.87 Å and 6 Sc (3 at 3.30 and 3 at 3.36 Å)", "Sc2": "3 Pt at 2.84 Å, 4 Pd (3 at 2.90 and 1 at 2.91 Å), 1 Zn at 2.91 Å and 6 Sc (3 at 3.25 and 3 at 3.30 Å)", "Pd": "8 Sc at 2.81 to 2.91 Å, 3 Zn at 3.25 Å and 3 Pt at 3.35 Å", "Pt": "8 Sc (2 at 2.81 and 6 at 2.84 Å) and 6 Pd at 3.35 Å", "Zn": "8 Sc (6 at 2.87 and 2 at 2.91 Å) and 6 Pd at 3.25 Å"}, "lowest_mixture_of_other_formulas": [{"formula": "Sc3PtZn2", "space_group": "P-3m1", "share_of_atoms": 0.375, "formation_energy_eV_per_atom": -0.74, "structure_is_from": "Alexandria"}, {"formula": "Sc6Pd5Pt", "space_group": "Immm", "share_of_atoms": 0.375, "formation_energy_eV_per_atom": -0.984, "structure_is_from": "Alexandria"}, {"formula": "Sc4Pd3Pt", "space_group": "R-3m", "share_of_atoms": 0.25, "formation_energy_eV_per_atom": -1.022, "structure_is_from": "Alexandria"}], "energy_above_that_mixture_meV_per_atom": 6}, "structure": {"cell": {"a": 4.66, "c": 22.94}, "sites": [["Sc", "6c", 0, 0, 0.1227], ["Sc", "6c", 0, 0, 0.3731], ["Pd", "6c", 0, 0, 0.2461], ["Pt", "3a", 0, 0, 0], ["Zn", "3b", 0, 0, 0.5]], "relaxed_in": "r²SCAN", "before_relaxation": {"source": "a calculated one from the Alexandria database", "space_group": "R-3m", "cell": {"a": 4.682, "c": 23.096}, "sites": [["Sc", "6c", 0, 0, 0.1223], ["Sc", "6c", 0, 0, 0.3728], ["Pd", "6c", 0, 0, 0.2455], ["Pt", "3a", 0, 0, 0], ["Zn", "3b", 0, 0, 0.5]]}}, "notes_on_the_results": {"notes": ["No lower state came from starting with parallel or opposed spins."]}, "run_times": {"relaxation_and_ground_state": ["The learned potential PET-MAD, first guess at the structure, which DFT may not use (8 atoms): 9 s on 4 vCPUs (AMD EPYC).", "r²SCAN single point, 19 runs: from 8 s (8 atoms, 64 k-points, spin-polarised) to 29 s (16 atoms, 128 k-points, spin-polarised, light settings) on 4 vCPUs (AMD EPYC), summing to 5.1 min.", "r²SCAN relaxation (8 atoms, 256 k-points, 5 steps): 17 s on 4 vCPUs (AMD EPYC).", "r²SCAN single point with band energies (8 atoms, 338 k-points, bands at 154 k-points): 20 s on 4 vCPUs (AMD EPYC).", "r²SCAN single point with density of states (8 atoms, 196 k-points, 1,568-point k-mesh for the density of states): 16 s on 4 vCPUs (AMD EPYC).", "r²SCAN+SOC single point with density of states (8 atoms, 196 k-points, 1,568-point k-mesh for the density of states): 23 s on 16 vCPUs (AMD EPYC).", "Together these used 31 vCPU-minutes."]}}